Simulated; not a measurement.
{"formula": "FeIr", "space_group": "Cm", "property": "Bader charges", "method": {"name": "r²SCAN, with Bader's analysis of the density", "program": "our DFT code", "known_error": "In our tests on over 100 crystals, our DFT code's and VASP's mean charges of an element differed by 0.01 e in the median, and by about 0.3 e at most, in perchlorates, where our DFT code's match a calculation with all the electrons."}, "notes": ["Sites are numbered by element in the order of the structure's list, and are given only where an element's atoms differ by 0.05 e or more.", "A Bader charge is not an oxidation state: in a salt it's usually smaller, and in an alloy it also counts how the atoms share the space.", "Our own script averages the atoms' charges, and gives any maximum of the density on a bond between two like atoms of a non-metal or metalloid to those atoms.", "Electrons between the atoms, as in an electride, count as an atom's unless the density has a maximum there.", "The values leave out spin–orbit coupling.", "The remaining notes are on the crystal's structure and ground state.", "r²SCAN puts the magnetic metals Cr, Fe and Co too low in energy beside many of their compounds, so one that has been made can seem unstable, most of all where that element is among its competing phases.", "r²SCAN can give a metal moments that are too large, or that the real one lacks, and can choose the wrong order."], "caution": "The crystal's structure or ground state is in some doubt; see the notes after the results.", "structure": {"cell": {"a": 9.568, "b": 2.726, "c": 6.351, "beta": 105.94}, "sites": [["Fe", "2a", 0, 0, 0], ["Fe", "2a", 0.0582, 0, 0.6117], ["Fe", "2a", 0.378, 0, 0.2781], ["Ir", "2a", 0.3398, 0, 0.6686], ["Ir", "2a", 0.6525, 0, 0.3316], ["Ir", "2a", 0.7187, 0, 0.9423]], "relaxed_in": "r²SCAN", "starting_structure": "a calculated one from the Alexandria database"}, "values": {"mean_charges_e": {"Fe": 0.64, "Ir": -0.64}, "charges_of_unlike_sites_e": {"Fe1": 0.66, "Fe2": 0.65, "Fe3": 0.61, "Ir1": -0.59, "Ir2": -0.7, "Ir3": -0.64}, "mean_basin_volumes_Å3": {"Fe": 10.0, "Ir": 16.6}}, "ground_state": {"method": "r²SCAN", "program": "our DFT code", "energy_above_hull_meV_per_atom": 109, "magnetic_order": "antiferromagnetic"}, "notes_on_the_results": {"notes": ["The remaining notes are on the crystal's structure and ground state.", "The crystal lies 109 meV per atom above another structure of this formula, one built by analogy with a form of FeRh, in space group Pm-3m.", "Against the structure on which the magnetic orders were first compared, the lowest one's relaxation strains the crystal by up to 2.7% and shifts atoms by up to 0.11 Å."]}, "run_times": {"this_property": ["Our DFT code, r²SCAN single point with Bader charges (12 atoms, 576 k-points, spin-polarised): 54 s on 16 vCPUs (AMD EPYC)."]}}